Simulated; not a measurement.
{"formula": "Ti5Ga2Sb", "space_group": "I4/mcm", "property": "Mössbauer parameters", "of": {"nucleus": "121Sb"}, "method": {"name": "r²SCAN", "program": "dft", "known_error": "In our tests its isomer shifts missed 16 measured ones by 0.5 mm/s on average, and its quadrupole couplings missed 83 measured ones of various elements, three of them Sb's, by 10% in the median."}, "notes": ["The parameters are for atoms at rest. Velocities are for the γ ray of 37.13 keV. The coupling is eQVzz, for the ground level's tabulated quadrupole moment Q of −543 mb (Stone, IAEA, INDC(NDS)-0833, 2021).", "The hyperfine field rests on the calculated magnetic order, leaves out its orbital and dipolar parts, and isn't given as a value. At Sb in Pd₂MnSb it was 15% too large (Phys. Rev. C 13, OSTI 7362589).", "The isomer shift is against InSb, from the density at the nucleus by a straight line that is fitted to the measured shifts of 16 sites. In our tests that line put InSb itself at +0.47 mm/s, and not at zero. How well it ranks similar crystals hasn't been tested.", "Spin–orbit coupling is left out, which can move the gradients at and beside Sb. In our tests it moved some heavy elements' by next to nothing, and Bi's in Bi₂Se₃ by over half.", "The gradients are those of the magnetic state, whose order, uneven filling of the orbitals or slight distortion can give a site a gradient or an asymmetry that the structure's symmetry forbids.", "The remaining notes are on the crystal's structure and ground state.", "r²SCAN can give a metal moments that are too large, or that the real one lacks, and can choose the wrong order."], "caution": "The crystal's structure or ground state is in some doubt; see the notes after the results.", "values": {"sites": {"Sb": {"isomer_shift_mm_per_s": 2.43, "quadrupole_coupling_mm_per_s": -1.67, "Vzz_1e21_V_per_m2": 3.81, "asymmetry": 0.17, "Vzz_axis": "along c (towards a neighbouring Ti)", "contact_hyperfine_field_T": null}}}, "structure": {"cell": {"a": 6.83, "c": 11.797}, "sites": [["Ti", "4c", 0, 0, 0], ["Ti", "16l", 0.16, 0.66, 0.1501], ["Ga", "8h", 0.3636, 0.8636, 0], ["Sb", "4a", 0, 0, 0.25]], "relaxed_in": "r²SCAN", "starting_structure": "a calculated one from the Alexandria database"}, "ground_state": {"method": "r²SCAN", "program": "dft", "energy_above_hull_meV_per_atom": 51, "magnetic_order": "ferromagnetic", "kind_of_order_is_decided_in_this_method": false}, "notes_on_the_results": {"notes": ["At Sb the calculation gives a contact hyperfine field of −12.4 T, counted as positive along the crystal's net spin moment.", "By Löwdin's projections, Sb's valence shell holds 1.49 s and 3.87 p electrons, of which the p orbital along the axis of Vzz holds 1.28 electrons, and the two across it 1.29 each on average. These counts move charge from anions to cations, so they compare only between sites with like neighbours, and to about 0.03 electron. In our tests an imbalance of under 0.2 electron followed the gradient poorly. In a few test crystals an s electron was worth about −19 mm/s of shift, and a p electron +1.", "The remaining notes are on the crystal's structure and ground state.", "The magnetic order is undecided, since the lowest states are too close to rank with confidence.", "In its magnetic order, a distortion strains the crystal by up to 0.2% and shifts atoms by up to 0.04 Å, which is averaged out in the structure that is given."]}, "run_times": {"this_property": ["r²SCAN single point with electric field gradients, 2 runs (16 atoms, spin-polarised): 1.8 min (800 k-points) and 3.5 min (300 k-points) on 16 vCPUs.", "r²SCAN single point (16 atoms, 300 k-points, spin-polarised): 2.1 min on 16 vCPUs (Intel Xeon).", "Together these used 2.0 vCPU-hours."]}}